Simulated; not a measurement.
{"formula": "Ba2Rh", "space_group": "P6_3mc", "property": "electric field gradients and quadrupole couplings", "method": {"name": "r²SCAN+rVV10", "program": "dft", "known_error": "In our tests on 74 crystals, 83 quadrupole couplings of various elements lay typically 10% from the measured ones, and within 25% four times in five, though small ones can be far off."}, "notes": ["The gradients are for atoms at rest. Vzz is the tensor's principal value of largest size. A coupling is the size of eQVzz/h, for the isotope's tabulated quadrupole moment Q (Stone, IAEA, INDC(NDS)-0833, 2021). A site's number counts its element's sites in the structure's order."], "caution": "Some of these results are doubtful; see the notes after them.", "structure": {"cell": {"a": 4.489, "c": 14.102}, "sites": [["Ba", "2a", 0, 0, 0], ["Ba", "2b", "1/3", "2/3", 0.2247], ["Rh", "2b", "1/3", "2/3", 0.6115]], "relaxed_in": "r²SCAN+rVV10", "starting_structure": "a calculated one from the Open Quantum Materials Database"}, "values": {"sites": {"Ba1": {"Vzz_1e21_V_per_m2": 4.87, "asymmetry": 0.0, "Vzz_axis": "along c", "isotope": "137Ba", "quadrupole_coupling_size_MHz": 27.8, "highest_NQR_line_MHz": 13.9}, "Ba2": {"Vzz_1e21_V_per_m2": 4.21, "asymmetry": 0.0, "Vzz_axis": "along c", "isotope": "137Ba", "quadrupole_coupling_size_MHz": 24.0, "highest_NQR_line_MHz": 12.0}, "Rh": {"Vzz_1e21_V_per_m2": -3.26, "asymmetry": 0.0}}}, "ground_state": {"method": "r²SCAN+rVV10", "program": "dft", "energy_above_hull_meV_per_atom": 47, "magnetic_order": "none"}, "notes_on_the_results": {"notes": ["At Rh, a coarser mesh of k-points may change the gradient by up to a quarter, or by 0.04 × 10²¹ V/m² where it is small.", "The remaining notes are on the crystal's structure and ground state.", "Another structure of this formula, one built by analogy in space group Fm-3m, lies 24 meV per atom below the crystal."]}, "run_times": {"this_property": ["r²SCAN+rVV10 single point with electric field gradients (6 atoms, 1,944 k-points): 20 s on 16 vCPUs (Intel Xeon).", "r²SCAN+rVV10 single point with electric field gradients (6 atoms, 980 k-points): 36 s on 4 vCPUs (Intel Xeon).", "Together these used 7.7 vCPU-minutes."]}}